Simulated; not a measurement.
{"formula": "Ac2ZnCoO6", "space_group": "Fm-3m", "property": "relaxed structure and formation energy", "method": {"name": "r²SCAN+U (U = 2.3 eV on Co)", "program": "dft", "known_error": "On oxides and halides with a U in our tests, it missed measured formation enthalpies by 0.03 eV per atom and volumes by 1% on average."}, "notes": ["A learned potential took the relaxation's first steps, and DFT finished it. No distortion of lower symmetry was looked for, except any that an order of spins or orbitals brings, so the crystal may be unstable against one.", "The values with spin–orbit coupling rest on a further run, with no atom moved and the spins started along c. All the others leave it out.", "The hull is built from a list of measured and predicted phases of these elements, in the same method. Most of those were relaxed by a learned potential and then loosely by DFT, which in a few left the potential's cell as it was.", "The energies of the metals with a U, and of O₂, F₂ and Cl₂, each have a shift that is fitted to measured formation enthalpies.", "The formation energy is relative to hcp Zn, Co's fitted energy, fcc Ac and O₂'s fitted energy.", "Actinium has no stable isotope, so this crystal is radioactive.", "Its gap is called direct or indirect in the zone of the magnetic cell, which is twice as large as the crystal's primitive cell and folds its bands.", "In our tests on oxides, the gap in r²SCAN with a U missed measured ones by 0.5 eV on average, and was about as often too wide as too narrow.", "r²SCAN+U can choose the wrong magnetic order, or give one to a crystal that really has none."], "caution": "Some of these results are doubtful; see the notes after them.", "values": {"formation_energy_eV_per_atom": -2.598, "energy_above_hull_meV_per_atom": 0, "band_gap_eV": 1.08, "gap_is_direct": false, "least_direct_gap_eV": 1.38, "density_g_per_cm3": 9.28, "volume_Å3_per_atom": 12.07, "magnetic_order": "antiferromagnetic", "kind_of_order_is_decided_in_this_method": true, "net_moment_μB_per_formula_unit": 0.0, "formation_energy_with_spin_orbit_eV_per_atom": -2.592, "band_gap_with_spin_orbit_eV": 1.05, "dimensions_of_bonding": 3, "is_polar": false, "nearest_neighbours_Å": {"Co–O": 1.89, "Zn–O": 2.03, "Ac–O": 2.77}, "neighbours": {"Zn": "6 O at 2.03 Å [ZnO₆ octahedron]", "Co": "6 O at 1.89 Å [CoO₆ octahedron]", "Ac": "12 O at 2.77 Å [AcO₁₂ cuboctahedron]", "O": "1 Co at 1.89 Å, 1 Zn at 2.03 Å (Co–O–Zn 180°) and 4 Ac at 2.77 Å"}, "shortest_distances_of_other_pairs_Å": {"Zn–Ac": 3.4, "Co–Ac": 3.4, "Zn–Co": 3.92, "Ac–Ac": 3.92}, "lowest_mixture_of_other_formulas": [{"formula": "AcCoO3", "space_group": "C2/c", "share_of_atoms": 0.5, "formation_energy_eV_per_atom": -2.548, "structure_is_by_analogy": true}, {"formula": "Ac2O2(O2)", "space_group": "C2/m", "share_of_atoms": 0.3, "formation_energy_eV_per_atom": -3.186, "structure_is_by_analogy": true}, {"formula": "ZnO", "space_group": "P6_3mc", "share_of_atoms": 0.2, "formation_energy_eV_per_atom": -1.71, "structure_is_from": "the Materials Project"}], "energy_above_that_mixture_meV_per_atom": -26}, "structure": {"cell": {"a": 7.844}, "sites": [["Zn", "4a", 0, 0, 0], ["Co", "4b", 0.5, 0.5, 0.5], ["Ac", "8c", 0.25, 0.25, 0.25], ["O", "24e", 0.2594, 0, 0]], "relaxed_in": "r²SCAN+U (U = 2.3 eV on Co)", "before_relaxation": {"source": "a calculated one from the Alexandria database", "space_group": "Fm-3m", "cell": {"a": 7.9}, "sites": [["Zn", "4a", 0, 0, 0], ["Co", "4b", 0.5, 0.5, 0.5], ["Ac", "8c", 0.25, 0.25, 0.25], ["O", "24e", 0.2594, 0, 0]]}}, "notes_on_the_results": {"notes": ["Through its 6 O, Zn shares faces with 8 Ac, and corners with 6 Co. Through its 6 O, Co shares faces with 8 Ac, and corners with 6 Zn. Through its 12 O, Ac shares faces with 4 Zn, 4 Co and 6 Ac, and corners with 12 Ac.", "Another structure of this formula, one built by analogy with a form of La₂ZnCoO₆, in space group R-3, is level with the crystal, and has nearly the same volume.", "Occupations of the d shells' natural orbitals, out of 1 for each spin, with U = 2.3 eV on Co: Co, majority 1.00 × 3, 0.57, 0.56 and minority 0.99 × 2, 0.40 × 2, 0.17.", "The electrons with a U may settle in several states, and this is the lowest that a search found in this cell. The orbitals with a U have less symmetry than the starting structure, and the atoms were free to follow."]}, "run_times": {"relaxation_and_ground_state": ["The learned potential PET-OMat, first guess at the structure, which DFT may not use (10 atoms): 8 s on 4 vCPUs (AMD EPYC).", "r²SCAN+U single point, 14 runs: from 13 s (10 atoms, 196 k-points, light settings) to 80 s (20 atoms, 24 k-points, spin-polarised, light settings) on 4 vCPUs (Intel Xeon), summing to 9.9 min.", "r²SCAN+U single point, 5 runs (spin-polarised): from 14 s (20 atoms, 108 k-points, light settings) to 84 s (10 atoms, 9×9×9 k-mesh) on 16 vCPUs, summing to 3.2 min.", "r²SCAN+U search for the lowest filling of the orbitals, 3 runs (spin-polarised, light settings): from 54 s (20 atoms, 12 k-points) to 8.8 min (10 atoms, 16 k-points) on 4 vCPUs (Intel Xeon), summing to 12 min.", "r²SCAN+U relaxation (10 atoms, 6×6×6 k-mesh, spin-polarised, 6 steps): 2.4 min on 4 vCPUs (Intel Xeon).", "r²SCAN+U relaxation, 5 runs (spin-polarised): from 32 s (10 atoms, 432 k-points, 2 steps) to 3.0 min (20 atoms, 216 k-points, 4 steps) on 16 vCPUs, summing to 6.3 min.", "r²SCAN+U relaxation, stopped by an error (10 atoms, 7×7×7 k-mesh, spin-polarised, 30 steps): 10 min on 16 vCPUs (Intel Xeon).", "r²SCAN+U single point with band energies, 2 runs (20 atoms, 216 k-points, spin-polarised): 62 s (bands at 42 k-points) and 83 s (bands at 96 k-points) on 16 vCPUs (Intel Xeon).", "r²SCAN+U single point with band energies (20 atoms, 24 k-points, bands at 12 k-points, spin-polarised): 83 s on 4 vCPUs (Intel Xeon).", "r²SCAN+U+SOC single point with band energies (20 atoms, 24 k-points, bands at 12 k-points): 3.2 min on 16 vCPUs (Intel Xeon).", "Together these used 8.4 vCPU-hours."]}}